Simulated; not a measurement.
{"fragment": "CH3CHOH", "formula": "C2H5O", "covered_by": "PF3*, 3 in the cell, or 2.9 a nm²", "face": "Ir(111)", "about": "Part of a network of reactions for the thermal atomic layer deposition of Ir on itself. The slab was cut from the crystal at rev-vdW-DF2's lattice (a = 3.859 Å), and is 11.1 Å thick, with its lowest 67% of atoms held. In rev-vdW-DF2's tests of this slab with Cl, CO and an adatom, a finer k-mesh than the energies' moved an energy of adsorption by up to 0.02 eV (1.0%), a wider cell (where the site was the same) by 0.05 eV (2.3%), and more held layers by 0.06 eV (2.9%), where the percentages are of those energies' mean size.", "method": "Plane-wave PAW DFT in our DFT code. rev-vdW-DF2 made the structures and vibrations, from starts that learned potentials proposed, and r²SCAN+rVV10, optB88-vdW and RPBE are single points on those structures. optB88-vdW is close kin to rev-vdW-DF2, so their agreement shows little. RPBE has no dispersion, so it binds large fragments too weakly, to the slab and to each other. A star marks what is adsorbed. Energies are electronic, with no zero-point energy unless they say so. PET-MAD ran with D3 dispersion. The slab is Ir96, with its lowest 64 atoms held, in a cell of 1.03 nm² by 27.5 Å, with a dipole correction. Its k-mesh is 2×2 shifted for structures and 3×3 shifted for energies, which are extrapolated from a Gaussian smearing of 0.2 eV. Each energy had a search for lower electronic states. rev-vdW-DF2's also tested for a magnet, and the other methods have spin only where it found one. In a bond or a structure the slab's atoms are marked (s) and the layer's (l), and z is from the slab's highest atom under the layer alone. Atoms count as bonded within 1.22 times the sum of their covalent radii plus 0.1 Å, and hollows of different stacking aren't told apart. Wavenumbers are with the slab held still, so by the reduced mass the stretch of a bond to one of its atoms is too low, by up to about half where that atom is much the lighter. The layer is held still too, so the stretch of a heavy atom's bond to one of its light atoms can be several times too low. The layer's copies are spectators, and whatever the equation names is added to them. Every structure has that same count, which stay whole on the slab but are arranged anew, and its energy is taken against the layer alone, as its own search arranged it, which needn't be the lowest way. What is added can squeeze the spectators into the rest of a small cell, which can cost more than on a wide face at this coverage. Only a metal atom that is added, bare or in a complex, may bond to spectators, and not if one of its ligands is their like. Any other bond to one counts as another species, and so as another step. Whether such a layer would form, or last at a process's temperature, isn't tested here.", "the_layer_alone_in_rev-vdW-DF2": {"copies_by_their_bonds": {"P to 1 Ir": 3}}, "known_errors": ["Against 9 binding energies of H, O and small molecules on Ru, Rh and Ir, derived from measurements, the mean absolute error was 0.33 eV (29% of the mean size) in rev-vdW-DF2, 0.49 (43%) in r²SCAN+rVV10, 0.33 (29%) in optB88-vdW and 0.29 (25%) in RPBE. In rev-vdW-DF2, all of them were too strong. RPBE's error is mostly that of NH₃ and two alkanes, which it binds too weakly or not at all. In rev-vdW-DF2, 7 differences between them of over 0.2 eV (0.61 on average) were 25% off, and 100% had the right sign. So rev-vdW-DF2 missed our pass mark (0.2 eV and 25%, with differences under 50% off and 85% right in sign). Trends between faces are barely tested. No measured case had a halogen, a precursor or a large ligand, or was on Mo or a compound.", "That check is of clean faces. Among spectators only two values were checked, water's binding among O on Ru and CO's barrier to burning among O on Rh (with 0.44 of a layer, against the measured 0.5), and the mean absolute error was 0.18 eV (20% of the mean size) in rev-vdW-DF2, 0.33 (37%) in r²SCAN+rVV10, 0.18 (21%) in optB88-vdW and 0.27 (30%) in RPBE. These are too few for a pass.", "A lower arrangement may exist. A fragment that is no step's reactant has seldom had such a start.", "Of 161 random states and tops on covered faces, a search twice as long from another seed found one lower by over 0.1 eV for 29 (18%), by 1.12 eV at most, and only a higher one for 25. It found one for 1 of the 2 that had none.", "In 14 random cases with no spin in the narrower cells, VASP's r²SCAN+rVV10 gave the saddles' heights over their two ends within 0.008 eV of this program's on average (1.0% of their mean size), and 0.04 eV at worst."], "search": "The learned potential PET-MAD relaxed 72 starts, and then 32 changes to the lowest. Some were set aside, as it broke up (8 starts). Another learned potential relaxed the lowest again. DFT relaxed 5 of the proposed structures.", "reaction": "2 CH4(g) + H2O(g) → CH3CHOH* + 2.5 H2(g)", "its_energy_eV": {"covered": {"rev-vdW-DF2": 1.06, "r²SCAN+rVV10": 1.07, "optB88-vdW": 0.96, "RPBE": 2.36, "range": "1.40 eV, 103% of their mean size (0.11 eV without RPBE)", "signs": "agree"}, "clean": {"rev-vdW-DF2": 1.14, "r²SCAN+rVV10": 1.11, "optB88-vdW": 1.12, "RPBE": 2.34}}, "rise_from_the_clean_face_eV": {"rev-vdW-DF2": -0.08, "r²SCAN+rVV10": -0.04, "optB88-vdW": -0.15, "RPBE": 0.02, "range": "0.17 eV, of values near zero (0.11 eV without RPBE)", "signs": "too near zero to tell"}, "in_rev-vdW-DF2": {"bonded": "C to 1 Ir; O to 1 Ir", "bonded_on_the_clean_face": "C to 1 Ir; O to 1 Ir", "bonds_to_the_slab_Å": {"C5–Ir(s)": [2.1], "O7–Ir(s)": [2.27]}, "own_bonds_Å": {"C1–H2": 1.1, "C1–H3": 1.1, "C1–H4": 1.1, "C1–C5": 1.51, "C5–H6": 1.1, "C5–O7": 1.49, "O7–H8": 0.98}, "bader_charge_e": -0.02, "bader_charges_e": {"C1": 0.02, "H2": 0.04, "H3": 0.01, "H4": 0.01, "C5": 0.26, "H6": 0.05, "O7": -0.98, "H8": 0.57}, "work_function_eV": {"the_layer_alone": 5.55, "with_it": 5.11}, "wavenumbers_cm-1": "89 120 148 245 260 314 423 521 598 728 930 991 1023 1133 1216 1317 1346 1418 1422 2910 2952 2980 3018 3518", "to_the_nearest_spectators_Å": ["H8–F(l) 2.47", "H6–F(l) 2.95", "O7–P(l) 3.47"], "structure_Å": "C1 0.00 0.00 2.90; H2 -1.08 -0.22 2.92; H3 0.40 -0.13 3.92; H4 0.12 1.05 2.60; C5 0.69 -0.94 1.93; H6 0.57 -1.99 2.25; O7 2.16 -0.74 1.99; H8 2.32 0.20 2.21; Ir(s) 0.10 -0.83 -0.09; Ir(s) 2.80 -0.82 -0.19; F(l) 2.50 2.56 2.92; F(l) 2.27 -4.30 2.93; P(l) 5.62 -0.84 2.15"}, "run_times": ["a search for a fragment's layers with the learned potential PET-MAD (128 atoms): 2,328 s on 16 vCPUs (AMD EPYC).", "anneals by molecular dynamics, and relaxations with a learned potential, and not DFT (108 atoms): 124 s on one shared H100.", "relaxations with a learned potential, and not DFT, 2 runs (108 to 116 atoms): 2 s each on one shared H100.", "rev-vdW-DF2 relaxation of a slab in our DFT code, 10 runs (108 to 116 atoms): 72 to 566 s each on 16 vCPUs (AMD EPYC, Intel Xeon).", "rev-vdW-DF2 single point on a slab in our DFT code, with a search for lower electronic states, 3 runs (108 to 116 atoms): 36 to 2,098 s each on 16 vCPUs (AMD EPYC, Intel Xeon).", "a search for a fragment's poses with the learned potential PET-MAD (104 atoms): 730 s on 16 vCPUs (AMD EPYC).", "a search for a fragment's poses among spectators with the learned potential PET-MAD (116 atoms): 686 s on 16 vCPUs (AMD EPYC).", "r²SCAN+rVV10 single point on a slab in our DFT code, with a search for lower electronic states, 2 runs (108 to 116 atoms): 253 to 261 s each on 16 vCPUs (AMD EPYC).", "optB88-vdW single point on a slab in our DFT code, with a search for lower electronic states, 2 runs (108 to 116 atoms): 64 to 173 s each on 16 vCPUs (AMD EPYC, Intel Xeon).", "RPBE single point on a slab in our DFT code, with a search for lower electronic states, 2 runs (108 to 116 atoms): 71 to 182 s each on 16 vCPUs (AMD EPYC, Intel Xeon).", "rev-vdW-DF2 force constants of an adsorbate by finite differences in our DFT code, 2 runs (116 atoms): 600 to 1,809 s each on 16 vCPUs (AMD EPYC, Intel Xeon)."]}